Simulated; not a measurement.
{"formula": "Ca2Cu", "space_group": "C2/m", "property": "plasma frequency and Fermi velocity", "method": {"name": "r²SCAN", "program": "The DFT code and BoltzTraP2 26.3.1", "known_error": "In our tests on 28 metals, its plasma frequencies missed the measured ones by 13% in the median and were mostly too high, most of all in the magnets Fe and FeSn, at 1.7 and 2.6 times the measured."}, "notes": ["BoltzTraP2 interpolated the bands from 3388 irreducible k-points. The sums over the Fermi surface are at 300 K, without spin–orbit coupling. The plasma frequency is Drude's, unscreened. All electrons are taken to have one mean free path λ, which isn't calculated. Correlations that make electrons heavier are left out.", "These are the figures of the magnetic order that is given, and can change much with that order."], "values": {"plasma_frequency_eV": 2.97, "rms_fermi_velocity_1e5_m_per_s": 3.93, "resistivity_times_mean_free_path_1e-16_ohm_m2": 23.7, "lowest_plasma_frequency_eV": 2.56, "highest_plasma_frequency_eV": 3.27, "resistivity_times_mean_free_path_along_best_axis_1e-16_ohm_m2": 20.7, "resistivity_times_mean_free_path_along_worst_axis_1e-16_ohm_m2": 29.2}, "structure": {"cell": {"a": 14.788, "b": 4.137, "c": 6.11, "beta": 101.17}, "sites": [["Ca", "4i", 0.0853, 0, 0.2899], ["Ca", "4i", 0.3411, 0, 0.1792], ["Cu", "4i", 0.2647, 0, 0.61]], "relaxed_in": "r²SCAN", "starting_structure": "a calculated one from the Open Quantum Materials Database"}, "ground_state": {"method": "r²SCAN", "program": "dft", "energy_above_hull_meV_per_atom": null, "magnetic_order": "antiferromagnetic", "kind_of_order_is_decided_in_this_method": false}, "notes_on_the_results": {"notes": ["The plasma frequency is 3.27 eV normal to the bc plane, 3.05 along b and 2.56 along c, with a root mean square of 2.97. On their own k-mesh, these sums have 0.67 states per eV and atom at the Fermi level.", "The resistivity times λ is 20.7 × 10⁻¹⁶ Ω m² at 2° from the normal to the bc plane, 22.6 along b and 29.2 at 2° from c, with a harmonic mean of 23.7.", "The remaining notes are on the crystal's structure and ground state.", "The magnetic order is undecided, since the lowest states are too close to rank with confidence. The spin density's absolute value adds up to 0.48 μB per formula unit, and the moments within atomic spheres, without their signs, to 0.02. Before it's relaxed, this state lies 1.6 meV per atom below the one without spin, and 1.5 on a finer k-mesh. Another pattern of the spins is too close in energy to rank, so the pattern is in doubt, and with it the bands near the Fermi level. DFT often gives a metal weak moments that the real one lacks, so this one's may not be real.", "The energy above the hull has no value, since the competing phases weren't searched for spins that no one atom holds, which could lower them too."]}, "run_times": {"this_property": ["r²SCAN single point with band energies (12 atoms, 288 k-points, bands at 68 k-points, spin-polarised): 6.4 min on 4 vCPUs (Intel Xeon).", "r²SCAN single point with band energies, 15 runs (12 atoms, 288 k-points, spin-polarised): from 81 s (bands at 320 k-points) to 17 min (bands at 565 k-points) on 16 vCPUs (Intel Xeon), summing to 51 min.", "BoltzTraP2, band interpolation and Boltzmann transport, 4 runs (12 atoms): from 4 s (18 bands, 68 irreducible k-points) to 12 s (20 bands, 1,200 irreducible k-points) on 4 vCPUs (AMD EPYC), summing to 32 s.", "BoltzTraP2, band interpolation and Boltzmann transport (12 atoms, 20 bands, 3,388 irreducible k-points): 39 s on 32 vCPUs (AMD EPYC).", "Together these used 14 vCPU-hours."]}}